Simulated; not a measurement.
{"formula": "ZnAl2Se2S2", "space_group": "Pm", "property": "band gap under pressure", "method": {"name": "r²SCAN, from cells of slightly less and more volume with the shape and atoms relaxed, at 0 K", "program": "dft", "known_error": "In our tests of r²SCAN on nine mostly stiff crystals without moments, the gap's dE/d ln V was on average 1.0 eV from the measured one and its dE/dP 7 meV per GPa, though a soft crystal's error per GPa can be many times that."}, "notes": ["The remaining notes are on the crystal's structure and ground state.", "The gap in r²SCAN is typically 20 to 30% too narrow, by our tests."], "caution": "The crystal's structure or ground state is in some doubt; see the notes after the results.", "values": {"gap_slope_with_pressure_meV_per_GPa": 124, "gap_slope_with_log_volume_eV": -5.35, "least_direct_gap_slope_with_log_volume_eV": -5.31, "hydrostatic_bulk_modulus_GPa": 43.3}, "structure": {"cell": {"a": 6.276, "b": 3.763, "c": 6.833, "beta": 90.42}, "sites": [["Zn", "1a", 0, 0, 0], ["Al", "1b", 0.0112, 0.5, 0.482], ["Al", "1b", 0.4484, 0.5, 0.8019], ["Se", "1a", 0.8435, 0, 0.323], ["Se", "1b", 0.8463, 0.5, 0.8101], ["S", "1a", 0.3686, 0, 0.982], ["S", "1b", 0.3583, 0.5, 0.4942]], "relaxed_in": "r²SCAN", "starting_structure": "a calculated one from the Materials Project"}, "ground_state": {"method": "r²SCAN", "program": "dft", "energy_above_hull_meV_per_atom": 60, "band_gap_eV": 2.48, "magnetic_order": "none"}, "notes_on_the_results": {"notes": ["With 2% less and more volume (steps of 0.02 in ln V), and the shape and atoms relaxed, the pressure changes by +0.90 and −0.83 GPa, which is a bulk modulus of 43.3 GPa. Each 1% of volume changes a by 0.32%, b by 0.26% and c by 0.42%, and the angles too.", "The r²SCAN gap changes by +105 meV when squeezed and by −109 meV when stretched, so dE/d ln V is −5.35 eV and dE/dP is 123.7 meV per GPa.", "The least direct gap changes by +104 meV when squeezed and by −108 meV when stretched, so its dE/d ln V is −5.31 eV and its dE/dP is 122.7 meV per GPa.", "The remaining notes are on the crystal's structure and ground state.", "Another structure of this formula, one from the Materials Project in space group C2, lies 51 meV per atom below the crystal."]}, "run_times": {"this_property": ["r²SCAN relaxation in a fixed cell, 7 runs (7 atoms, 224 k-points): from 8 s (3 steps) to 53 s (6 steps) on 16 vCPUs, summing to 2.5 min.", "r²SCAN single point with band energies, 3 runs (7 atoms): from 15 s (60 k-points, bands at 78 k-points) to 18 s (54 k-points, bands at 74 k-points) on 4 vCPUs (Intel Xeon), summing to 50 s.", "Together these used 43 vCPU-minutes."]}}